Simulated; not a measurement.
{"formula": "Sr4P2O", "space_group": "I4/mmm", "property": "refractive index and optical absorption", "method": {"name": "r²SCAN+rVV10 by independent particles, moved to HSE06's gap, without excitons, local fields, phonons or spin–orbit coupling", "program": "dft", "known_error": "In our tests on 54 crystals with direct gaps over 1.2 eV, it missed the refractive index measured below the gap by 3% on average, while Abbe numbers were about a quarter too high, and absorption near the edge was often only half the measured."}, "notes": ["The onsets share the error of HSE06's gap. In our tests on 150 semiconductors to which it gave 1 to 4 eV, HSE06 missed the measured gap by 0.3 eV on average, and was up to about 1 eV too narrow in ionic ones.", "Coordinates of k are in the reciprocal axes of the conventional cell.", "The remaining notes are on the crystal's structure and ground state.", "The gap in r²SCAN+rVV10 is typically 20 to 30% too narrow, by our tests."], "caution": "Some of these results are doubtful; see the notes after them.", "structure": {"cell": {"a": 4.785, "c": 15.935}, "sites": [["Sr", "4c", 0, 0.5, 0], ["Sr", "4e", 0, 0, 0.1748], ["P", "4e", 0, 0, 0.3647], ["O", "2a", 0, 0, 0]], "relaxed_in": "r²SCAN+rVV10", "starting_structure": "a guess, made by putting other elements into a known structure and scaling its cell"}, "values": {"refractive_index_at_long_wavelengths": 2.51, "electronic_permittivity": 6.28, "refractive_index_at_589_nm": 2.91, "refractive_index_at_589_nm_by_polarisation": {"across c": 3.0, "along c": 2.71}, "birefringence_at_long_wavelengths": 0.084, "birefringence_at_589_nm": 0.295, "abbe_number": null, "onset_of_direct_absorption_at_1_per_μm_eV": 1.99, "onset_above_band_gap_eV": 0.07, "onset_of_direct_absorption_at_10_per_μm_eV": 2.88, "direct_absorption_at_589_nm_per_μm": 3.0, "efficiency_of_an_ideal_solar_cell_0.5_μm_thick_by_direct_absorption_percent": 21.6}, "ground_state": {"method": "r²SCAN+rVV10", "program": "dft", "energy_above_hull_meV_per_atom": 0, "magnetic_order": "none"}, "notes_on_the_results": {"notes": ["Every transition is moved up by 0.38 eV, which makes the least direct gap 1.97 eV, as in HSE06. The band gap in HSE06 is 1.92 eV, and without phonons nothing is absorbed between the two.", "The transition across r²SCAN+rVV10's least direct gap, at the zone-boundary point k = (0, 0, 1), is allowed: its Kane energy 2|p|²/m is 3.39 eV, as a mean over polarisations (5.1 across c and 0.00 along c). That is summed over the 2 transitions within about 0.03 eV of the lowest.", "Some polarisation reaches 1 per μm at 1.98 eV, and at 2.51 eV all of them do, a spread of 0.52 eV. By axis, it is first reached at 1.98 eV across c and 2.51 eV along c.", "Up to 9 eV, the mean ε₂, smoothed by 0.1 eV, has a peak of 10 at 3.8 eV.", "Light of 589 nm lies above the direct gap, so the index there is the real part of a complex one, which we haven't tested and which can change fast with the wavelength. The mean index rises by 0.1957 from 656 to 486 nm, for an Abbe number of 9.7, which doesn't count, since the crystal absorbs at or near those wavelengths.", "Sunlight (AM1.5G) offers 16.5 mA/cm² above the band gap of 1.92 eV, of which a film 500 nm thick on a mirror, with no reflection at its front, absorbs 14.5 by direct transitions. With only the radiative loss of a perfect absorber with that gap, a film's efficiency would be 21.6%.", "The remaining notes are on the crystal's structure and ground state.", "The crystal's relaxation began in space group I4mm with 7 atoms in the primitive cell, and ended within 0.03 Å of the higher symmetry of space group I4/mmm."]}, "run_times": {"this_property": ["HSE06 single point with band energies (7 atoms, 75 k-points, bands at 1 k-point): 13 s on 16 vCPUs (AMD EPYC).", "r²SCAN+rVV10 single point with independent-particle optics (7 atoms, 100 k-points, 50-point k-mesh for the optics, 82 bands, k·p interpolation between the k-points): 18 s on 4 vCPUs (AMD EPYC).", "r²SCAN+rVV10 single point with independent-particle optics (7 atoms, 100 k-points, 1 k-point for the optics, 34 empty bands): 13 s on 4 vCPUs (AMD EPYC).", "Together these used 5.5 vCPU-minutes."]}}